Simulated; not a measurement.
{"formula": "SrZnSb2", "space_group": "Pnma", "property": "Bader charges", "method": {"name": "r²SCAN+rVV10, with Bader's analysis of the density", "program": "our DFT code", "known_error": "In our tests on over 100 crystals, our DFT code's and VASP's mean charges of an element differed by 0.01 e in the median, and by about 0.3 e at most, in perchlorates, where our DFT code's match a calculation with all the electrons."}, "notes": ["Sites are numbered by element in the order of the structure's list, and are given only where an element's atoms differ by 0.05 e or more.", "A Bader charge is not an oxidation state: in a salt it's usually smaller, and in an alloy it also counts how the atoms share the space.", "Our own script averages the atoms' charges, and gives any maximum of the density on a bond between two like atoms of a non-metal or metalloid to those atoms.", "Electrons between the atoms, as in an electride, count as an atom's unless the density has a maximum there.", "The values leave out spin–orbit coupling."], "caution": "The crystal's structure or ground state is in some doubt; see the notes after the results.", "values": {"mean_charges_e": {"Sr": 1.4, "Zn": 0.28, "Sb": -0.84}, "charges_of_unlike_sites_e": {"Sb1": -0.62, "Sb2": -1.05}, "mean_basin_volumes_Å3": {"Sr": 20.1, "Zn": 16.9, "Sb": 36.7}}, "structure": {"cell": {"a": 22.764, "b": 4.381, "c": 4.428}, "sites": [["Sr", "4c", 0.1162, 0.25, 0.2267], ["Zn", "4c", 0.2501, 0.25, 0.7261], ["Sb", "4c", 0.0013, 0.25, 0.7181], ["Sb", "4c", 0.3223, 0.25, 0.2265]], "relaxed_in": "r²SCAN+rVV10", "starting_structure": "a measured one from the Crystallography Open Database"}, "ground_state": {"method": "r²SCAN+rVV10", "program": "our DFT code", "energy_above_hull_meV_per_atom": 0, "magnetic_order": "none"}, "notes_on_the_results": {"notes": ["The remaining notes are on the crystal's structure and ground state.", "The ground state's bands, in r²SCAN+rVV10, touch or overlap only slightly, and that functional can close a real gap."]}, "run_times": {"this_property": ["Our DFT code, r²SCAN+rVV10 single point with Bader charges (16 atoms, 252 k-points): 19 s on 16 vCPUs (AMD EPYC)."]}}